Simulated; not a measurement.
{"property": "migration barrier of a dopant or an impurity", "host": "YOF", "host_structure": "rhombohedral", "guest": "Be", "defect": "interstitial Be", "charge": 2, "unpaired_electrons": 0, "choice_of_charge": "Only this charge was tried. It needn't be the stable one at a given Fermi level.", "definition": "The highest point of the lowest path that was found on which the guest can travel without end in at least one direction, counted from the defect's lowest form (a form is a relaxed local minimum), at a fixed charge and spin. As for diffusion in equilibrium, the path needn't pass through that form, though a guest that starts there has to get out of it first. The guest may take a host atom's site while that atom stays beside it (within 3.3 Å for the lowest form, unless the path has a lower one, and about 4.7 Å on the way, or 0.3 Å more in the larger cell). It leaves out the energy to form the defect, and any trapping at others.", "method": "Plane-wave PAW DFT in our DFT code, on the host's r²SCAN lattice, with the supercell fixed and all atoms free. Forms were relaxed from many starts and joined by climbing-image elastic bands, in r²SCAN at 420 eV, in 96 sites with one mean-value k-point. The search then went on from its low forms and hops in 288 sites with the Γ point. In all it took 184 relaxations and 114 bands in r²SCAN. r²SCAN's barrier is from single points on the deciding structures, at 520 eV with one mean-value k-point. HSE06's adds to each of those the change from r²SCAN to HSE06 in the 96-site cell, where both relaxed the forms and the bands. HSE06 had no search of its own. The barrier has no spin polarisation. Single points at 420 eV, with the searches' k-points, then tested the lowest form and the highest saddle against r²SCAN's triplet and, if that lay under 2.5 eV above, against a start with opposite spins. Warnings about magnetism can come from those. A charged cell has a uniform background, and no correction, which would nearly cancel in a barrier. There is no zero-point, thermal, spin–orbit or added dispersion term.", "known_errors": "Against measured barriers of interstitials, r²SCAN missed 13 in covalent semiconductors, mostly silicon, by 0.11 eV on average (at worst 0.75 too low); 5 of H, Li and He in TiO₂, SnO₂ and In₂O₃ by 0.42 eV on average (at worst 1.15 too low); and 10 loosely measured ones, most in nitrides, by 0.43 eV on average (at worst 1.15 too low). HSE06 did about as well. None was of a halogen or in HfO₂, ZrO₂ or Al₂O₃, and a measured barrier can include trapping or be along a harder direction. The search can miss a lower form or path. A second one, with other random starts and twice the effort, moved 3 of 97 barriers by over 0.1 eV. VASP, on the same structures, came within 0.02 eV of 18 r²SCAN barriers of closed-shell defects in hosts with a gap, on average, and 0.11 at worst.", "migration_barrier_eV": {"r2SCAN": 0.78, "HSE06": 0.71}, "r2SCAN_barrier_is_for_travel": "within the (0 0 1) plane", "directions": {"about": "These are r²SCAN's as relaxed, and those by extent count from form A. Directions and planes are in the conventional cell, and stand for their equivalents, which together may span more dimensions than one path does. All but the lowest had a lighter search, and so are upper bounds.", "r2SCAN_barriers_by_extent_of_travel_eV": {"within the (0 0 1) plane": 0.78, "in all three dimensions": 1.31}}, "path": {"about": "Structures and energies here are r²SCAN's as relaxed, before the final single points, and energies count from form A. A letter stands for all of a form's copies by symmetry, and a hop may be taken either way. Up to five of the lowest forms are listed, with those on the path. Other atoms than those named may lie well off their sites.", "forms": {"A": {"r2SCAN_energy_eV": 0.0, "is": "Be between the sites. Nearest to the guest are 2 O at 1.57 Å and 2 F at 1.73 Å."}, "B": {"r2SCAN_energy_eV": 0.15, "is": "Be between the sites. Nearest to the guest are 1 O at 1.56 Å and 3 F at 1.63 Å."}, "C": {"r2SCAN_energy_eV": 0.16, "is": "Be between the sites. Nearest to the guest are 1 O at 1.53 Å and 3 F at 1.58 to 1.59 Å."}, "D": {"r2SCAN_energy_eV": 0.19, "is": "Be between the sites. Nearest to the guest are 3 O at 1.50 to 1.54 Å."}, "E": {"r2SCAN_energy_eV": 0.28, "is": "Be between the sites. Nearest to the guest are 3 O at 1.62 Å and 1 F at 1.64 Å."}, "F": {"r2SCAN_energy_eV": 0.42, "is": "Be between the sites. Nearest to the guest are 4 O at 1.63 to 1.69 Å."}}, "hops": [{"hop": 1, "between": ["D", "F"], "largest_moves": "O by 0.9 Å and Be by 0.7 Å", "r2SCAN_energies_along_it_eV": [0.19, 0.3, 0.59, 0.48, 0.42]}, {"hop": 2, "between": ["D", "D"], "largest_moves": "Be by 1.7 Å", "r2SCAN_energies_along_it_eV": [0.19, 0.33, 0.72, 0.78, 0.39, 0.19], "is_the_highest": true}], "a_sequence_of_hops_that_repeats": [1, 1, 2], "at_the_highest_saddle": "Nearest to the guest are 3 O at 1.48 to 1.67 Å and 1 O at 1.94 Å.", "r2SCAN_top_of_the_lowest_path_found_that_passes_through_A_as_relaxed_eV": 1.31}, "r2SCAN_as_relaxed_by_sites_in_the_supercell_eV": {"96": 0.58, "288": 0.78, "96, for the larger cell's form and saddle": 0.58}, "structures": {"about": "The cells are the host's r²SCAN ones. The atoms are those within 4.5 Å of the guest, in Å from it, as r²SCAN relaxed them. The saddle needn't lie beside the lowest form.", "space_group": "R-3m (166)", "conventional_cell_ang": [[3.796, 0.0, 0.0], [-1.898, 3.288, 0.0], [0.0, 0.0, 18.905]], "supercell_ang": [[15.185, 0.0, 0.0], [7.593, 13.151, 0.0], [0.0, 0.0, 18.905]], "lowest_form": ["Be 0.00 0.00 0.00", "O 0.21 0.47 -1.49", "O 0.30 0.41 1.49", "F -1.61 -0.50 0.41", "F 0.36 -1.64 -0.41", "F 2.42 -0.62 0.65", "F -1.74 1.79 -0.65", "Y -1.81 -0.60 -1.87", "Y 0.39 -1.87 1.87", "F 0.31 2.83 0.69", "F 2.30 1.68 -0.68", "Y -1.66 1.72 1.70", "Y 2.32 -0.58 -1.70", "Y 2.28 1.64 1.67", "Y 0.28 2.79 -1.67", "O -1.58 -2.74 2.30", "O -1.58 -2.74 -2.30", "F -3.54 -1.66 -0.72", "F 0.33 -3.90 0.72", "O -3.46 0.53 2.26", "O 2.19 -2.73 -2.26", "Y -3.51 -1.67 1.74", "Y 0.31 -3.88 -1.74", "O -3.56 0.56 -2.36", "O 2.27 -2.81 2.36", "O 0.34 -1.58 4.03", "O -1.53 -0.50 -4.03", "O -1.46 1.57 3.92", "O 2.09 -0.48 -3.92"], "highest_saddle": ["Be 0.00 0.00 0.00", "O -0.10 -0.06 1.47", "O -0.09 1.52 -0.69", "O 1.27 -0.84 -0.69", "O -1.55 -0.90 -0.75", "Y -0.14 -0.08 -2.26", "Y -0.11 2.21 1.53", "Y 1.86 -1.20 1.53", "Y -2.05 -1.18 1.49", "F 1.93 1.11 2.46", "F 1.77 1.02 -2.70", "F -2.13 1.12 2.46", "F -0.09 -2.40 2.46", "F -2.00 1.06 -2.70", "F -0.08 -2.26 -2.70", "O 1.74 3.23 0.76", "O 3.67 -0.11 0.76", "O -1.95 3.23 0.75", "O 1.83 -3.31 0.75", "O -3.88 -0.10 0.76", "O -2.03 -3.31 0.76", "Y 1.83 3.21 -1.47", "Y 3.69 -0.02 -1.47", "Y 1.76 -3.39 -1.47", "Y -2.05 3.22 -1.47", "Y -3.89 -0.03 -1.46", "Y -1.97 -3.36 -1.46", "O 3.68 2.12 -0.91", "F -0.10 2.13 3.81", "F 1.80 -1.15 3.81", "F -0.11 -0.06 -4.36", "F -2.00 -1.15 3.79", "Y 3.69 2.13 1.36"]}, "warnings_in_any_run_including_those_set_aside": {"cutoff_below_recommended": "The cutoff of 420 eV is below the recommended 500 eV.", "neb_end_point": "The last end point is at least 0.106 eV higher than another geometry on the same side of the energy maximum, so the barrier from this end point is underestimated.", "lost_moment": "An atom or the cell lost its initial magnetic moment."}, "run_times": ["a first look at one charge, with several r²SCAN relaxations side by side, in our DFT code (97 atoms): 151 s on 16 vCPUs (AMD EPYC).", "a stretch of the search, which is many r²SCAN relaxations and elastic bands, in our DFT code, 4 runs (97 to 289 atoms): 1,338 to 6,281 s each on 16 vCPUs (AMD EPYC).", "r²SCAN single point, in our DFT code, 2 runs (97 atoms): 26 to 28 s each on 16 vCPUs (AMD EPYC).", "r²SCAN single point, at the higher cutoff and on the finer mesh, in our DFT code, 5 runs (289 atoms): 116 to 129 s each on 16 vCPUs (AMD EPYC).", "relaxations in r²SCAN and then in HSE06, in our DFT code, 3 runs (97 atoms): 91 to 106 s each on 16 vCPUs (AMD EPYC).", "elastic bands in r²SCAN and then in HSE06, with their ends' relaxations, in our DFT code, 2 runs (97 atoms): 376 to 409 s each on 16 vCPUs (AMD EPYC).", "HSE06 single point, in our DFT code (97 atoms): 51 s on 16 vCPUs (AMD EPYC).", "r²SCAN single points that test a closed shell against spin-polarised states, in our DFT code, 3 runs (97 to 289 atoms): 55 to 679 s each on 16 vCPUs (AMD EPYC)."]}